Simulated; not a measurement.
{"formula": "ScRuGa2", "space_group": "P2_1/m", "property": "plasma frequency and Fermi velocity", "method": {"name": "r²SCAN", "program": "The DFT code and BoltzTraP2 26.3.1", "known_error": "In our tests on 28 metals, its plasma frequencies missed the measured ones by 13% in the median and were mostly too high, most of all in the magnets Fe and FeSn, at 1.7 and 2.6 times the measured."}, "notes": ["BoltzTraP2 interpolated the bands from 1155 irreducible k-points. The sums over the Fermi surface are at 300 K, without spin–orbit coupling. The plasma frequency is Drude's, unscreened. All electrons are taken to have one mean free path λ, which isn't calculated. Correlations that make electrons heavier are left out."], "values": {"plasma_frequency_eV": 3.54, "rms_fermi_velocity_1e5_m_per_s": 4.39, "resistivity_times_mean_free_path_1e-16_ohm_m2": 18.2, "lowest_plasma_frequency_eV": 3.19, "highest_plasma_frequency_eV": 4.05, "resistivity_times_mean_free_path_along_best_axis_1e-16_ohm_m2": 13.1, "resistivity_times_mean_free_path_along_worst_axis_1e-16_ohm_m2": 24.6}, "structure": {"cell": {"a": 4.375, "b": 6.071, "c": 5.165, "beta": 107.34}, "sites": [["Sc", "2e", 0.0541, 0.25, 0.1491], ["Ru", "2e", 0.8761, 0.25, 0.6028], ["Ga", "4f", 0.4149, 0.0451, 0.7318]], "relaxed_in": "r²SCAN", "starting_structure": "a calculated one from the Alexandria database"}, "ground_state": {"method": "r²SCAN", "program": "dft", "energy_above_hull_meV_per_atom": 24, "magnetic_order": "none"}, "notes_on_the_results": {"notes": ["The plasma frequency is 4.05 eV at 18° from a, 3.34 at 18° from the normal to the ab plane and 3.19 along b, with a root mean square of 3.54. On their own k-mesh, these sums have 0.41 states per eV and atom at the Fermi level.", "The resistivity times λ is 13.1 × 10⁻¹⁶ Ω m² at 17° from a, 21.0 at 17° from the normal to the ab plane and 24.6 along b, with a harmonic mean of 18.2."]}, "run_times": {"this_property": ["r²SCAN single point with band energies, 5 runs (8 atoms, 350 k-points): from 11 s (bands at 320 k-points) to 25 s (bands at 1,155 k-points) on 16 vCPUs (AMD EPYC), summing to 76 s.", "BoltzTraP2, band interpolation and Boltzmann transport, 3 runs (8 atoms, 6 bands): from 5 s (455 irreducible k-points) to 11 s (1,155 irreducible k-points) on 4 vCPUs (Intel Xeon), summing to 23 s.", "Together these used 22 vCPU-minutes."]}}